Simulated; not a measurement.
{"fragment": "AlH2(EtCp)", "formula": "AlC7H11", "abbreviations": {"EtCp": "ethylcyclopentadienyl, C7H9"}, "face": "Ni₂Al₃(10-11)", "about": "Part of a network of reactions for the thermal atomic layer deposition of Ni2Al3 on itself. The slab was cut from the crystal at rev-vdW-DF2's lattice (a = 4.023, c = 4.895 Å), and is 8.5 Å thick, with its lowest 56% of atoms held and Al outermost. In rev-vdW-DF2 it had the lowest surface energy of 27 endings of 9 low-index faces that aren't polar, each in its smallest cell, at chemical potentials midway between those of the film's equilibria with its two neighbouring solids. In rev-vdW-DF2's tests of this slab with Cl, CO and an adatom, a finer k-mesh than the energies' moved an energy of adsorption by up to 0.01 eV (0.9%), a wider cell (where the site was the same) by 0.01 eV (0.9%), and more held layers by 0.04 eV (2.9%), where the percentages are of those energies' mean size.", "method": "Plane-wave PAW DFT. rev-vdW-DF2 made the structures and vibrations, from starts that learned potentials proposed, and r²SCAN+rVV10, optB88-vdW and RPBE are single points on those structures. optB88-vdW is close kin to rev-vdW-DF2, so their agreement shows little, and RPBE has no dispersion, so it binds large fragments too weakly. A star marks what is adsorbed. Each fragment is alone in its cell on a clean face, where a film that grows is crowded and rough. Energies are electronic, with no zero-point energy unless they say so. The slab is Al60Ni30, with its lowest 50 atoms held, in a cell of 1.21 nm² by 27.5 Å, with a dipole correction. Its k-mesh is 2×2 shifted for structures and 3×3 for energies, which are extrapolated from a Gaussian smearing of 0.2 eV. Each energy had a search for lower electronic states. rev-vdW-DF2's also tested for a magnet, and the other methods have spin only where it found one. Free molecules and solids were relaxed in rev-vdW-DF2 too, in cells and meshes of their own, and each method has one cutoff for them and the slab. Atoms count as bonded within 1.22 times the sum of their covalent radii plus 0.1 Å, and hollows of different stacking aren't told apart. Wavenumbers are with the slab held still, so by the reduced mass the stretch of a bond to one of its atoms is too low, by up to about half where that atom is much the lighter.", "search": "The learned potential PET-MAD relaxed 112 starts, which were made by docking it at random sites. It then tried 96 changes to the lowest. Another learned potential relaxed 144 more starts. DFT relaxed 5 of the proposed structures.", "known_errors": ["Against 9 binding energies of H, O and small molecules on Ru, Rh and Ir, derived from measurements, the mean absolute error was 0.33 eV (29% of the mean size) in rev-vdW-DF2, 0.49 (43%) in r²SCAN+rVV10, 0.33 (29%) in optB88-vdW and 0.29 (25%) in RPBE. In rev-vdW-DF2, all of them were too strong. RPBE's error is mostly that of NH₃ and two alkanes, which it binds too weakly or not at all. In rev-vdW-DF2, 7 differences between them of over 0.2 eV (0.61 on average) were 25% off, and 100% had the right sign. So rev-vdW-DF2 missed our pass mark (0.2 eV and 25%, with differences under 50% off and 85% right in sign). Trends between faces are barely tested. No measured case had a halogen, a precursor or a large ligand, or was on Mo or a compound.", "In all 26 whole reactions that were checked against tabulated enthalpies (of metal halides, carbonyls and RuO₄), all four methods put the way from the gaseous precursor to the film too far uphill, by a mean 1.6 to 1.9 eV a molecule (47% to 57% of the mean size). Their spread doesn't show this error, and how it's shared among the steps is unknown.", "A random 75 early fragments were searched again, about three times as hard and from another seed. In rev-vdW-DF2 that found a state over 0.1 eV lower (3% of a mean formation energy) in 6 of them, by at most 0.8 eV. The larger ones among them had had about 50 to 65 starts on PET-MAD, where later ones have 112."], "first_starts_that_became_something_else_on_PET-MAD": {"AlH(EtCp)* + H*": 11}, "adsorption_energy_eV": {"reaction": "AlH2(EtCp)(g) → AlH2(EtCp)*", "rev-vdW-DF2": -2.45, "r²SCAN+rVV10": -2.73, "optB88-vdW": -2.46, "RPBE": -0.83, "range": "1.90 eV, 90% of their mean size (0.28 eV without RPBE)", "signs": "agree"}, "formation_energy_eV": {"reaction": "Al(solid) + 7 CH4(g) → AlH2(EtCp)* + 8.5 H2(g)", "rev-vdW-DF2": 5.27, "r²SCAN+rVV10": 6.0, "optB88-vdW": 5.08, "RPBE": 7.82, "range": "2.74 eV, 45% of their mean size (0.92 eV without RPBE)", "signs": "agree"}, "desorption": {"about": "Whole, by detailed balance with an ideal gas, assuming that every collision sticks with no barrier, on 15 sites a nm². It may react sooner. The adsorbate's atoms vibrate harmonically on a rigid slab, with imaginary modes and those under 50 cm⁻¹ raised to that, which understates the entropy of what is loosely bound.", "°C": [200, 300, 400], "rev-vdW-DF2_zero_point_change_on_adsorbing_eV": -0.03, "free_energy_of_adsorption_at_10_Pa_eV": {"rev-vdW-DF2": [-0.89, -0.55, -0.21], "r²SCAN+rVV10": [-1.17, -0.83, -0.49], "optB88-vdW": [-0.9, -0.56, -0.22]}, "log10_rate_constant_per_s": {"rev-vdW-DF2": [-5.6, -1.0, 2.2], "r²SCAN+rVV10": [-8.6, -3.4, 0.1], "optB88-vdW": [-5.7, -1.1, 2.1], "range": [3.0, 2.4, 2.1]}, "unbound_at_this_structure_or_too_weakly_bound_for_a_rate_in": ["RPBE"]}, "in_rev-vdW-DF2": {"bonded": "Al to 4 Al and 1 Ni; C to 1 Al (×4); H to 1 Al (×2)", "bonds_to_the_slab_Å": {"Al1–Al(s)": [2.58, 2.7, 2.82, 2.89], "Al1–Ni(s)": [2.7], "C9–Al(s)": [2.06], "C12–Al(s)": [2.06], "C14–Al(s)": [2.01], "C16–Al(s)": [2.06], "H18–Al(s)": [1.79], "H19–Al(s)": [1.78]}, "own_bonds_Å": {"C2–C6": 1.53, "C6–C9": 1.53, "Al1–C10": 1.97, "C9–C10": 1.55, "C10–C12": 1.54, "C12–C14": 1.55, "C9–C16": 1.56, "C14–C16": 1.55, "Al1–H18": 1.74, "Al1–H19": 1.72}, "bader_charge_e": -2.94, "bader_charges_e": {"Al1": 1.97, "C2": 0.01, "C6": 0.05, "C9": -0.58, "C10": -0.65, "C12": -0.6, "C14": -0.63, "C16": -0.63}, "work_function_eV": {"clean": 3.87, "with_it": 3.94}, "d_band_centre_of_the_bonded_atoms_when_clean_eV": -2.26, "largest_move_of_a_slab_atom_Å": 0.4, "wavenumbers_cm-1": "91 112 147 162 182 200 223 254 265 281 345 402 434 472 500 534 597 642 676 712 756 789 846 886 902 926 934 975 990 996 1025 1046 1065 1107 1115 1142 1155 1189 1200 1210 1247 1297 1316 1351 1354 1414 1435 1443 2838 2852 2854 2867 2884 2912 2945 2976 3001", "poses_and_their_eV_above_it_on_the_structures_mesh": [["Al to 4 Al and 1 Ni; C to 1 Al (×4); H to 1 Al (×2)", 0.0], ["Al to 4 Al; H to 1 Al (×2)", 0.03], ["Al to 4 Al and 1 Ni; C to 1 Al (×2); H to 1 Al (×2)", 0.29], ["Al to 4 Al; C to 1 Al (×2); H to 1 Al (×2)", 0.3], ["Al to 4 Al and 1 Ni; C to 1 Al (×2); H to 1 Al (×2)", 0.4]], "structure_Å": "Al1 0.00 0.00 1.69; C2 3.07 -0.31 3.43; H3 2.20 0.02 4.01; H4 3.97 -0.17 4.05; H5 3.17 0.36 2.56; C6 2.93 -1.77 3.00; H7 2.85 -2.41 3.90; H8 3.86 -2.10 2.50; C9 1.73 -2.10 2.10; C10 0.36 -1.66 2.68; H11 0.33 -1.71 3.78; C12 -0.61 -2.65 2.01; H13 -1.58 -2.72 2.53; C14 0.12 -4.01 1.91; H15 -0.09 -4.63 2.80; C16 1.62 -3.63 1.84; H17 2.18 -4.19 2.62; H18 -1.54 0.80 1.77; H19 0.93 1.44 1.75; Ni(s) 0.08 -0.27 -0.99; Al(s) -1.07 -2.13 0.07; Al(s) -1.89 0.59 0.03; Al(s) 1.88 -1.43 0.16; Al(s) 1.22 1.72 0.01; Al(s) -0.35 -4.90 0.17; Al(s) 2.51 -4.21 0.08"}, "notes_on_the_results": {"doubts": ["It has a ring that lies on the slab, and holds its Al by only one carbon, so it's well on the way to splitting."]}, "run_times": ["a search for a fragment's poses with the learned potential PET-MAD (109 atoms): 1,664 s on 16 vCPUs (Intel Xeon).", "relaxations with a learned potential, and not DFT (109 atoms): 32 s on one shared H100.", "rev-vdW-DF2 relaxation of a slab, 6 runs (90 to 109 atoms): 31 to 473 s each on 16 vCPUs (AMD EPYC, Intel Xeon).", "rev-vdW-DF2 single point on a slab, with a search for lower electronic states, 4 runs (90 to 109 atoms): 22 to 1,123 s each on 16 vCPUs (AMD EPYC, Intel Xeon).", "r²SCAN+rVV10 single point on a slab, with a search for lower electronic states, 2 runs (90 to 109 atoms): 209 to 382 s each on 16 vCPUs (Intel Xeon).", "optB88-vdW single point on a slab, with a search for lower electronic states, 2 runs (90 to 109 atoms): 68 to 123 s each on 16 vCPUs (Intel Xeon).", "RPBE single point on a slab, with a search for lower electronic states, 2 runs (90 to 109 atoms): 187 to 205 s each on 16 vCPUs (Intel Xeon).", "rev-vdW-DF2 force constants of an adsorbate by finite differences in the DFT code, 4 runs (109 atoms): 414 to 1,893 s each on 16 vCPUs (AMD EPYC, Intel Xeon)."]}